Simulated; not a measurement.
{"formula": "Sr3Cr2HfO9", "space_group": "C2", "property": "refractive index and optical absorption", "method": {"name": "r²SCAN+U by independent particles, moved to HSE06's gap, without excitons, local fields, phonons or spin–orbit coupling", "program": "dft", "known_error": "We have no test on magnets, and in our tests on 54 other crystals with direct gaps over 1.2 eV, it missed the refractive index measured below the gap by 3% on average."}, "notes": ["The onsets share the error of HSE06's gap. In our tests on 44 magnetic insulators of 3d metals, HSE06 missed the measured gap, mostly an edge of absorption, by 0.7 eV on average, and was usually too wide.", "The remaining notes are on the crystal's structure and ground state.", "r²SCAN+U can choose the wrong magnetic order, or give one to a crystal that really has none.", "With a U, an order of the d orbitals can distort a crystal far more than it really does."], "caution": "Some of these results are doubtful; see the notes after them.", "structure": {"cell": {"a": 9.531, "b": 5.564, "c": 6.796, "beta": 90.85}, "sites": [["Sr", "2a", 0, 0, 0], ["Sr", "4c", 0.1678, 0.4987, 0.676], ["Cr", "4c", 0.1651, 0.4965, 0.159], ["Hf", "2b", 0, 0.9991, 0.5], ["O", "2a", 0, 0.5066, 0], ["O", "4c", 0.0831, 0.2533, 0.3213], ["O", "4c", 0.0843, 0.7372, 0.3237], ["O", "4c", 0.1772, 0.0004, 0.6743], ["O", "4c", 0.2483, 0.2617, 0.0014]], "relaxed_in": "r²SCAN+U (U = 1 eV on Cr)", "starting_structure": "a calculated one from the Alexandria database"}, "values": {"refractive_index_at_long_wavelengths": 2.29, "electronic_permittivity": 5.26, "refractive_index_at_589_nm": 2.51, "refractive_index_at_589_nm_by_polarisation": {"along b": 2.32, "at 38° from c": 2.33, "at 39° from a": 2.85}, "birefringence_at_long_wavelengths": 0.262, "birefringence_at_589_nm": 0.524, "abbe_number": null, "onset_of_direct_absorption_at_1_per_μm_eV": 2.66, "onset_above_band_gap_eV": 0.23, "onset_of_direct_absorption_at_10_per_μm_eV": 2.7, "direct_absorption_at_589_nm_per_μm": 0, "efficiency_of_an_ideal_solar_cell_0.5_μm_thick_by_direct_absorption_percent": 9.8}, "ground_state": {"method": "r²SCAN+U", "program": "dft", "energy_above_hull_meV_per_atom": 33, "magnetic_order": "antiferromagnetic"}, "notes_on_the_results": {"notes": ["Every transition is moved up by 1.64 eV, which makes the least direct gap 2.44 eV, as in HSE06. That is also its band gap, to within 0.02 eV.", "The transition across r²SCAN+U's least direct gap is forbidden or nearly so: its Kane energy 2|p|²/m is under 0.01 eV. No transition at that point up to 3.0 eV higher has a mean Kane energy of 1 eV.", "The polarisations' onsets lie close together: their spread, from where one reaches 1 per μm to where all do, is 0.07 eV.", "Up to 9 eV, the mean ε₂, smoothed by 0.1 eV, has 5 peaks, of which the lowest in energy and the most prominent are 6.8 at 2.8 eV, 3.0 at 3.9 eV, 5.0 at 6.5 eV and 4.6 at 7.9 eV.", "The mean index rises by 0.4599 from 656 to 486 nm, for an Abbe number of 3.3, which doesn't count, since the crystal absorbs at or near those wavelengths.", "Sunlight (AM1.5G) offers 7.1 mA/cm² above the band gap of 2.43 eV, of which a film 500 nm thick on a mirror, with no reflection at its front, absorbs 5.0. With only the radiative loss of a perfect absorber with that gap, a film's efficiency would be 9.8%. That is as uncertain as the absorption near the edge.", "The shift exceeds the gap that it corrects, so the strength of the absorption near the edge is uncertain. Where that absorption is strong, the index is uncertain too, even at long wavelengths. In a magnet one shift for all transitions is crude, and those within an ion's own shell, which colour many such crystals, are missing.", "The remaining notes are on the crystal's structure and ground state.", "The crystal's relaxation began in space group P-3m1 with 15 atoms in the primitive cell, and didn't keep that symmetry.", "In our tests on oxides of tetravalent or pentavalent Cr, so narrow a gap in r²SCAN with a U was typically a quarter of HSE06's. So it may be several times too narrow, though the only one that we could set against measurement was too wide."]}, "run_times": {"this_property": ["HSE06 single point with band energies (30 atoms, 24 k-points, bands at 8 k-points, spin-polarised): 3.8 min on 16 vCPUs (AMD EPYC).", "r²SCAN+U single point with independent-particle optics (30 atoms, 120 k-points, 280 bands, k·p interpolation between the k-points, spin-polarised): 6.9 min on 16 vCPUs (AMD EPYC).", "r²SCAN+U single point with independent-particle optics (30 atoms, 120 k-points, 1 k-point for the optics, 98 empty bands, spin-polarised): 5.5 min on 16 vCPUs (AMD EPYC).", "Together these used 4.3 vCPU-hours."]}}